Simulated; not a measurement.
{"formula": "Ba2Cu2AsP", "space_group": "P-6m2", "property": "Bader charges", "method": {"name": "r²SCAN, with Bader's analysis of the density", "program": "our DFT code", "known_error": "In our tests on over 100 crystals, our DFT code's and VASP's mean charges of an element differed by 0.01 e in the median, and by about 0.3 e at most, in perchlorates, where our DFT code's match a calculation with all the electrons."}, "notes": ["Sites are numbered by element in the order of the structure's list, and are given only where an element's atoms differ by 0.05 e or more.", "A Bader charge is not an oxidation state: in a salt it's usually smaller, and in an alloy it also counts how the atoms share the space.", "Our own script averages the atoms' charges, and gives any maximum of the density on a bond between two like atoms of a non-metal or metalloid to those atoms.", "Electrons between the atoms, as in an electride, count as an atom's unless the density has a maximum there."], "structure": {"cell": {"a": 4.264, "c": 9.234}, "sites": [["Ba", "2g", 0, 0, 0.246], ["Cu", "1c", "1/3", "2/3", 0], ["Cu", "1f", "2/3", "1/3", 0.5], ["As", "1d", "1/3", "2/3", 0.5], ["P", "1e", "2/3", "1/3", 0]], "relaxed_in": "r²SCAN", "starting_structure": "a calculated one from the Open Quantum Materials Database"}, "values": {"mean_charges_e": {"Ba": 1.3, "Cu": -0.04, "As": -1.21, "P": -1.31}, "charges_of_unlike_sites_e": {"Cu1": -0.01, "Cu2": -0.08}, "mean_basin_volumes_Å3": {"Ba": 26.3, "Cu": 17.9, "As": 29.1, "P": 27.9}}, "ground_state": {"method": "r²SCAN", "program": "our DFT code", "energy_above_hull_meV_per_atom": 6, "magnetic_order": "none"}, "run_times": {"this_property": ["Our DFT code, r²SCAN single point with Bader charges (6 atoms, 864 k-points): 21 s on 4 vCPUs (AMD EPYC)."]}}